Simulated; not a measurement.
{"formula": "AgSc5S8", "space_group": "F-43m", "property": "lattice thermal conductivity", "of": {"temperature_K": 600}, "method": {"name": "the phonons' Boltzmann equation with three-phonon, four-phonon and isotope scattering, and wave-like tunnelling between branches, on forces from r²SCAN", "program": "The DFT code, phono3py 4.13 and FourPhonon 1.3, with our own scripts for the force constants", "known_error": "In our test of r²SCAN near 300 K on 44 crystals that are bonded in three dimensions, it lay typically 13% above single crystals' measured values and 50% above polycrystals', and one in ten was off by a factor of 2."}, "notes": ["The crystal is taken as perfectly ordered, and any mixing of its elements on one kind of site, as in a solid solution, would usually lower the conductivity, and greatly if their masses differ widely.", "The conductivity is a mean over directions, for the perfect lattice as it is at 0 K, whether or not that survives to this temperature.", "The force constants were fitted to the forces in 56 randomly displaced supercells, with Born charges found by perturbation theory with r²SCAN.", "The strongest bonds set the cubic forces' share, which says little of a loosely held atom.", "The carriers' medians are weighted by the heat that each mode carries, and that of the free path needn't be the product of the other two. These medians follow whichever modes still carry the heat, so more scattering can raise them.", "Branches are counted from the lowest at each wavevector.", "The phonons' mesh has 729 wavevectors, and a listed mode's share of the heat is that of all its equivalent wavevectors together. The modes nearest Γ also stand for the longer waves that the mesh misses, so their shares, and those of the lowest frequencies, depend on the mesh.", "Tunnelling between branches is in the conductivity, and is left out of the shares of the heat and of the medians.", "An element's sites are numbered in the order in which the structure lists them.", "Wavevectors q are in the reciprocal axes of the conventional cell.", "The remaining notes are on the crystal's structure and ground state.", "r²SCAN puts Cu's and Ag's filled d levels too high, so such a compound's gap is typically 0.6 to 1.1 eV too narrow, and can close."], "values": {"conductivity_W_per_m_K": 1.6, "isotopically_pure_conductivity_W_per_m_K": 1.6, "conductivity_in_100_nm_grains_W_per_m_K": 1.2, "frequency_below_which_heat_is_carried_in_100_nm_grains_cm-1": {"50%": 48, "90%": 181}, "percent_of_heat_by_the_lowest_three_branches_in_100_nm_grains": 62, "lattice_thermal_diffusivity_mm2_per_s": 0.87, "isochoric_heat_capacity_MJ_per_m3_K": 1.83, "heat_carriers": {"median_free_path_nm": 24, "median_speed_km_per_s": 2.4, "median_lifetime_ps": 9.3, "percent_of_heat_capacity_that_carries_half_the_heat": 0.38}, "frequency_below_which_heat_is_carried_cm-1": {"50%": 37, "90%": 155}, "percent_of_heat_by_frequency_cm-1": {"0 to 20": 13, "20 to 40": 43, "40 to 60": 15, "60 to 80": 3, "80 to 100": 4, "100 to 120": 3, "120 to 140": 4, "140 to 160": 5, "160 to 180": 2, "180 to 200": 3, "over 200": 5}, "percent_of_heat_by_branch": {"1": 23, "2": 26, "3": 25, "4": 0, "5": 1, "6": 2, "7 to 42": 23}, "modes_that_carry_the_most_heat": [{"branch": 3, "at": "q = (1/9, 1/9, 1/9)", "equivalent_wavevectors": 8, "frequency_cm-1": 35, "speed_km_per_s": 5.7, "lifetime_ps": 22, "percent_of_heat": 14.8}, {"branch": 1, "at": "q = (1/9, 1/9, 1/9)", "equivalent_wavevectors": 8, "frequency_cm-1": 15, "speed_km_per_s": 2.4, "lifetime_ps": 53, "percent_of_heat": 6.5}, {"branch": 2, "at": "q = (1/9, 1/9, 1/9)", "equivalent_wavevectors": 8, "frequency_cm-1": 15, "speed_km_per_s": 2.4, "lifetime_ps": 53, "percent_of_heat": 6.5}, {"branch": 3, "at": "q = (2/9, 0, 0)", "equivalent_wavevectors": 6, "frequency_cm-1": 38, "speed_km_per_s": 5.2, "lifetime_ps": 13, "percent_of_heat": 5.0}, {"branch": 2, "at": "q = (2/9, 0, 0)", "equivalent_wavevectors": 6, "frequency_cm-1": 20, "speed_km_per_s": 2.8, "lifetime_ps": 35, "percent_of_heat": 4.1}, {"branch": 1, "at": "q = (2/9, 0, 0)", "equivalent_wavevectors": 6, "frequency_cm-1": 20, "speed_km_per_s": 2.8, "lifetime_ps": 35, "percent_of_heat": 4.1}, {"branch": 1, "at": "q = (1/3, 1/9, 1/9)", "equivalent_wavevectors": 24, "frequency_cm-1": 30, "speed_km_per_s": 2.7, "lifetime_ps": 9.6, "percent_of_heat": 3.0}, {"branch": 2, "at": "q = (2/9, 2/9, 0)", "equivalent_wavevectors": 12, "frequency_cm-1": 29, "speed_km_per_s": 2.9, "lifetime_ps": 14, "percent_of_heat": 2.8}], "heat_capacity_weighted_anharmonic_linewidth_percent_of_frequency": 3.8, "cubic_forces_at_classical_thermal_displacements_percent_of_harmonic": 28, "four_phonon_percent_of_heat_carrying_phonons_scattering": 14, "tunnelling_percent_of_conductivity": 19}, "structure": {"cell": {"a": 10.731}, "sites": [["Ag", "4a", 0, 0, 0], ["Sc", "4c", 0.25, 0.25, 0.25], ["Sc", "16e", 0.6299, 0.6299, 0.6299], ["S", "16e", 0.3828, 0.3828, 0.3828], ["S", "16e", 0.8654, 0.8654, 0.8654]], "relaxed_in": "r²SCAN", "starting_structure": "a calculated one from the Alexandria database"}, "ground_state": {"method": "r²SCAN", "program": "dft", "energy_above_hull_meV_per_atom": 31, "magnetic_order": "none"}, "notes_on_the_results": {"notes": ["The conductivity would be 14% higher without four-phonon scattering, and unchanged in the relaxation-time approximation.", "Our own correction for the longest sound waves, which phono3py's mesh samples poorly, gives 15% of the conductivity.", "The grains' walls are taken to scatter every phonon. The conductivity in grains includes 0.30 W/(m K) of tunnelling, which was calculated again with the walls' scattering added to the modes' widths.", "Tunnelling isn't calculated again for the mean values without four-phonon scattering and with one isotope of each element, but is held at 0.31 W/(m K).", "By the fitted force constants, the lowest optical mode at Γ is 82 cm⁻¹, with 73% of its kinetic energy on Ag, 16% on S and 11% on Sc; and the lowest mode of the waves that double the cell, at L, is 47 cm⁻¹, moving the atoms mostly across the wavevector, with 38% of its kinetic energy on Ag, 32% on S (19% on S2 and 13% on S1) and 29% on Sc (27% on Sc2). A mode can be low because its atoms are heavy, so these shares needn't show which atom is held most loosely.", "A separate calculation of its harmonic spectrum, by frozen waves, found no imaginary mode at its own wavevectors."]}, "run_times": {"this_property": ["Drawing of randomly displaced supercells: 1 s on 4 vCPUs (AMD EPYC).", "r²SCAN single point, 60 runs: from 10 s (42 atoms, 9 k-points) to 27 s (70 atoms, 12 k-points) on 16 vCPUs (AMD EPYC), summing to 17 min.", "r²SCAN DFPT permittivity and Born charges with their ground state (14 atoms, 4×4×4 k-mesh, further k-points of its own for the field's response): 14 s on 16 vCPUs (AMD EPYC).", "phono3py and FourPhonon, phonon Boltzmann transport with three-phonon scattering and randomly sampled four-phonon processes, after a fit of force constants to given forces (14 atoms, 729 three-phonon q-points): 2.2 min on 16 vCPUs (AMD EPYC).", "Together these used 5.2 vCPU-hours."]}}